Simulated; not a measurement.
{"step": "H in the O vacancy → the vacancy + H on a nearby anion, in a cell of charge +1", "site": "a vacancy of O", "place": "1.6 Å into the amorphous HfO₂ from interface 2, monolayer WS₂ over amorphous HfO₂", "stack": "amorphous HfO₂ on monolayer WS₂", "series": ["H in the O vacancy → the vacancy + H on a nearby anion, in a cell of charge +1, at the vacancy that O149 leaves in a stack of amorphous HfO₂ on monolayer MoS₂, and in stacks of the same bonding, by the sheet's metal"], "model": "The clean cell has 198 atoms and is 12.7 × 11.0 Å in the plane. It repeats 6 Å of monolayer WS₂ and 13 Å of amorphous HfO₂, with no vacuum. The periodic stack alternates unstrained monolayer WS₂ with amorphous HfO₂, whose outermost O atoms are 11 Å apart, across van der Waals gaps. One S atom has a weak bond of 2.9 Å to an exposed Hf. The oxide's faces have 2.9 hydroxyl groups per nm². The oxide was melted and quenched alone, between flat walls, on the learned potential NEP89, and then annealed on the learned potential PET-MAD, while a restraint kept the film from polarising along the normal. This one was chosen from 8 that r²SCAN+rVV10 relaxed, by their energies, gaps, built-in fields and odd coordinations. It was made with Mo, of which W then replaced all. r²SCAN+rVV10 aged it by keeping whichever of 294 local disturbances lowered it without ordering the glass further, and relaxed its atoms and its period. It is one model of many possible local structures.", "method": "Plane-wave PAW DFT in our DFT code, with waves that fade out about a cutoff of 510 eV and end at 561, the one k-point (¼, ¼, ¼) and 0.01 eV of Gaussian smearing. A model of springs sketched routes for this step, with its possible partners and the sides from which they meet. A learned potential followed those, and proposed 4 routes. The meta-GGA r²SCAN took a single point at each one's top, and relaxed the ends of the lowest 2, with all atoms free in a fixed lattice. It ran a climbing-image nudged elastic band of five inner images on 1 of them. That path dipped under an end, so it was run again from the dip. The screened hybrid HSE06 then relaxed that route's ends and band again. The values in the double range-separated hybrid HISS are single points on HSE06's structures. In this stack r²SCAN has rVV10 and HSE06 has D3(BJ), and the others have no dispersion. A charge's periodic images are removed by this study's own solution of Komsa and Pasquarello's model for layered dielectrics. A band edge is the bulk's in the same functional, lined up by the potential in its layer. In the model that corrects for periodic images, the sheet has its bulk crystal's permittivities over one layer's spacing, and a further 0.6 Å of vacuum, with smoothed edges, parts it from the insulator on each side. That width was fitted to the far atoms' potentials in 58 charged states of such stacks with glasses, and in five with h-BN. Every functional's start, top and end were solved with a search for lower electronic states. This is one step at one site of one model, and another mechanism can be lower. The energies have no vibrations, tunnelling or temperature.", "known_errors": "Against 10 measured activation energies of H₂'s reaction with dangling bonds and of the H's loss, with zero-point terms, HSE06 was 0.35 eV off on average (16% of their size). That missed our marks, but beat predicting no change between like cases. The others' mean misses were: HISS 0.36 eV (17%), r²SCAN 0.39 eV (18%). At the Si and Ge of a channel, its barriers counted from H₂ in the gas were on average 0.33 eV too low (21%), and its energies to free an H atom 0.48 eV too high (18%). Some of the measured barriers count from H₂ dissolved in the oxide, which could move that first error by 0.1 eV (6%) either way. Those are all in Si, SiGe, SiC or SiO₂, and no other material's, passivant's or step's energy was checked. In 162 cases drawn at random, a wider search from another seed found a top over 0.1 eV lower in r²SCAN for 11, by up to 1.05 eV (65% of its barrier). In 124 cases, VASP's r²SCAN barrier on the same structures differed by 0.01 eV on average (0.9%).", "notes": ["In HSE06 O165 has left its own site at the end, and lies 0.5 Å from the vacancy's. So the vacancy has moved, and the energies that use the end include that move.", "In HSE06 and r²SCAN an atom over 5 Å away moves by over 0.4 Å between the ends, so the energies may include a change in the stack itself.", "The two paths differ in whether Hf49–O189 changes, so some of the functionals' spread may come from that.", "In HSE06, HISS and r²SCAN the end has two electrons in the stack's own bands, or on atoms further from the site. Its energy then may depend on this thin cell, so no barrier or reaction energy uses it."], "conventions": "The reaction energy is the end's less the start's. Each is this route's own local minimum, with the reactants or the products side by side, and their lowest form can lie well under it. Atoms keep their numbers in the clean stack, but for added ones and the site's own H, which follow those, and z runs across the layers. Each near atom is given in one periodic image, so a bond may cross the cell's edge. An IAO charge is an atom's charge in our DFT code's intrinsic atomic orbitals. This thin cell's gap is wider than the bulk's, so it can hold a carrier on atoms that it would leave in a thick layer.", "bonds_in_HSE06": {"broken": ["Hf61–O165", "Hf66–H199", "Hf76–O147", "Hf82–O136", "Hf90–H199"], "formed": ["W29–W32", "Hf66–O165", "Hf90–O147", "O146–H199"]}, "barrier_eV": {"HSE06": 2.75, "HISS": 3.03, "r²SCAN": 2.63}, "agreement_of_the_functionals": {"spread_of_the_barrier": "0.40 eV, or 15% of HSE06's barrier"}, "paths": {"HSE06": {"distance_along_it_angstrom": [0.0, 1.44, 2.86, 4.23, 5.77, 7.41, 8.79], "uncorrected_energy_eV": [0.0, 0.14, 2.8, 1.87, 1.72, 1.41, 1.32], "lengths_angstrom": {"W29–W32": [3.16, 3.16, 3.16, 2.86, 2.86, 2.84, 2.84], "Hf61–O165": [2.44, 2.38, 2.3, 2.5, 3.4, 3.74, 3.86], "Hf66–O165": [3.63, 3.67, 3.73, 3.79, 3.29, 2.47, 2.28], "Hf66–H199": [2.1, 2.11, 2.16, 2.78, 2.73, 2.73, 2.75], "Hf68–H199": [3.18, 3.16, 2.66, 2.84, 2.76, 2.79, 2.85], "Hf76–O147": [2.19, 2.16, 2.14, 2.16, 2.54, 3.22, 3.5], "Hf82–O136": [2.21, 2.17, 2.13, 2.15, 2.27, 2.59, 3.25], "Hf90–O147": [3.09, 3.15, 3.22, 2.97, 2.61, 2.35, 2.22], "Hf90–H199": [2.03, 2.03, 2.63, 3.71, 4.18, 4.5, 4.54], "O146–H199": [2.63, 2.6, 1.15, 0.97, 0.97, 0.97, 0.97]}}, "r²SCAN": {"distance_along_it_angstrom": [0.0, 1.33, 2.66, 4.0, 5.35, 6.83, 8.16], "uncorrected_energy_eV": [0.0, 0.15, 2.69, 1.94, 1.77, 1.47, 1.41], "lengths_angstrom": {"W29–W32": [3.16, 3.16, 3.16, 2.86, 2.86, 2.85, 2.85], "Hf49–O189": [2.7, 2.52, 2.51, 2.45, 2.49, 2.57, 3.03], "Hf61–O165": [2.42, 2.36, 2.3, 2.59, 3.36, 3.7, 3.86], "Hf66–O165": [3.64, 3.67, 3.74, 3.76, 3.33, 2.56, 2.29], "Hf66–H199": [2.09, 2.1, 2.19, 2.78, 2.73, 2.72, 2.74], "Hf68–H199": [3.18, 3.17, 2.69, 2.83, 2.76, 2.77, 2.86], "Hf76–O147": [2.18, 2.16, 2.14, 2.17, 2.49, 3.14, 3.46], "Hf82–O136": [2.2, 2.15, 2.12, 2.15, 2.24, 2.43, 3.16], "Hf90–O147": [3.09, 3.16, 3.2, 2.96, 2.63, 2.39, 2.24], "Hf90–H199": [2.03, 2.03, 2.62, 3.72, 4.15, 4.46, 4.55], "O146–H199": [2.63, 2.6, 1.17, 0.97, 0.97, 0.97, 0.97]}}}, "hydrogen's_vibrations_in_r²SCAN": {"moving_atoms_with_all_others_held": ["H199"], "harmonic_modes_per_cm": {"start": [791, 1103, 1276], "top": ["1132i", 921, 1290], "end": [578, 923, 3515]}, "zero_point_energy_to_add_eV": {"barrier": {"H": -0.06, "D": -0.042}, "reverse_barrier": {"H": -0.174, "D": -0.123}, "reaction_energy": {"H": 0.114, "D": 0.081}}}, "rates": {"about": "Estimates as (kT/h) exp(−barrier/kT), with any zero-point term above, and with no entropy or tunnelling. They are for atoms that already lie as at that end, so the supply of a reactant isn't in them. A barrier under 0.15 eV has none, nor has a path with no top between its ends, or an end that is held or that lies over a dip. The isotope ratio is from the harmonic partition functions of the modes above. An error of 0.1 eV is a factor of 18 at 125 °C, and of 6 at 400 °C.", "forward at 125 °C": {"log10_per_second": {"HSE06": -21.1, "HISS": -24.7, "r²SCAN": -19.6}, "spread_in_decades": 5.1, "rate_over_that_with_D_for_every_moving_H": 1.8}, "forward at 400 °C": {"log10_per_second": {"HSE06": -7.0, "HISS": -9.1, "r²SCAN": -6.1}, "spread_in_decades": 3.0, "rate_over_that_with_D_for_every_moving_H": 1.5}}, "electrons_in_HSE06": {"gap of monolayer WS₂, eV": 2.07, "start": {"iao_charges": {"H199": -0.32, "Hf90": 1.45, "Hf66": 1.45, "Hf68": 1.5, "O146": -0.79}, "localised orbitals over the valence edge of monolayer WS₂": [{"eV": -1.35, "spin": "both", "filling": 1.0, "largest_shares": {"H199": 0.18, "O160": 0.06, "O99": 0.05, "S2": 0.05}}]}, "top": {"iao_charges": {"H199": 0.14, "Hf90": 1.29, "Hf66": 1.33, "Hf68": 1.51, "O146": -0.8}, "localised orbitals over the valence edge of monolayer WS₂": [{"eV": 2.16, "spin": "both", "filling": 1.0, "largest_shares": {"H199": 0.28, "Hf90": 0.14, "O146": 0.1, "Hf66": 0.07}}]}, "end": {"iao_charges": {"H199": 0.39, "Hf90": 1.57, "Hf66": 1.54, "Hf68": 1.56, "O146": -0.8}}}, "ends_in_HSE06": {"start": [{"atom": "H199", "bonds_angstrom": {"Hf90": 2.034, "Hf66": 2.097}, "bond_angles_degrees": [108.2]}, {"atom": "Hf90", "bonds_angstrom": {"O165": 2.001, "O140": 2.014, "H199": 2.034, "O123": 2.068, "O133": 2.083, "O158": 2.131}}, {"atom": "Hf66", "bonds_angstrom": {"O135": 2.043, "O146": 2.078, "O119": 2.079, "H199": 2.097, "O154": 2.141, "O133": 2.171, "O184": 2.288}}, {"atom": "Hf68", "bonds_angstrom": {"O165": 1.995, "O125": 2.024, "O177": 2.096, "O146": 2.11, "O103": 2.123, "O184": 2.142}}, {"atom": "O146", "bonds_angstrom": {"Hf66": 2.078, "Hf68": 2.11, "Hf82": 2.164}, "bond_angles_degrees": [89.2, 102.5, 143.0]}], "end": [{"atom": "H199", "bonds_angstrom": {"O146": 0.969}}, {"atom": "Hf90", "bonds_angstrom": {"O140": 2.013, "O165": 2.041, "O123": 2.053, "O133": 2.12, "O158": 2.15, "O147": 2.221}}, {"atom": "Hf66", "bonds_angstrom": {"O119": 2.046, "O135": 2.071, "O154": 2.083, "O133": 2.091, "O184": 2.23, "O165": 2.28, "O146": 2.322}}, {"atom": "Hf68", "bonds_angstrom": {"O125": 1.999, "O177": 2.027, "O165": 2.069, "O103": 2.07, "O184": 2.152, "O146": 2.452}}, {"atom": "O146", "bonds_angstrom": {"H199": 0.969, "Hf82": 2.245, "Hf66": 2.322, "Hf68": 2.452}, "bond_angles_degrees": [82.8, 84.7, 104.6, 105.7, 111.0, 143.2]}]}, "near_atoms_in_HSE06_angstrom": {"start": {"H199": [0.69, 0.4, -0.18], "O146": [-1.12, -1.39, -0.83], "Hf66": [0.75, -1.06, -1.69], "O165": [-1.19, 1.95, -1.03], "Hf90": [0.79, 2.23, -1.05], "Hf68": [-2.22, 0.29, -1.46], "S3": [0.66, -0.39, 2.8], "O133": [1.69, 0.81, -2.28], "O184": [-0.8, -0.04, -3.03], "O154": [2.8, -1.26, -1.11], "O125": [-3.55, -0.58, -0.21], "O135": [1.09, -3.07, -1.76], "O158": [2.81, 2.22, -0.37], "S31": [-2.5, -0.38, 2.81], "Hf57": [3.69, 0.64, -1.28], "O103": [-3.03, -1.31, -2.6], "O119": [1.16, -1.24, -3.72], "S16": [-0.91, -3.12, 2.76], "Hf82": [-2.91, -2.59, -1.01], "Hf91": [0.77, 0.83, -4.25], "O136": [-1.48, -4.22, -0.55], "O177": [-3.02, 1.57, -2.92], "Hf61": [-1.6, 3.05, -3.17], "Hf64": [-2.03, -1.42, -4.29], "Hf87": [3.35, -3.24, -1.55], "O147": [-1.22, 4.5, -1.64], "Hf76": [0.35, -5.06, -1.11], "Hf55": [1.05, -3.31, -4.01], "Hf62": [-5.54, -0.3, -0.87], "O142": [-3.19, -4.06, -2.49], "W29": [-4.1, -1.29, 4.35], "W32": [-5.68, 1.44, 4.33]}, "top, those over 0.1 Å from the start": {"H199": [0.0, 0.0, 0.0], "O146": [-0.76, -0.77, -0.41], "Hf66": [0.87, -1.0, -1.7], "O165": [-1.22, 2.03, -1.09], "S3": [0.73, -0.27, 2.74], "O154": [2.89, -1.27, -1.27], "O135": [0.98, -3.03, -1.74], "O158": [2.78, 2.36, -0.39], "S31": [-2.44, -0.27, 2.78], "Hf57": [3.66, 0.75, -1.28], "O103": [-2.79, -1.5, -2.37], "S16": [-0.84, -3.01, 2.72], "Hf82": [-3.3, -2.59, -0.78], "O136": [-1.78, -4.07, -0.62], "Hf64": [-2.02, -1.51, -4.21], "O147": [-1.33, 4.64, -1.64], "Hf76": [0.25, -5.0, -1.12], "Hf62": [-5.63, -0.22, -0.76], "O142": [-3.89, -3.93, -2.25], "W29": [-4.04, -1.19, 4.31], "W32": [-5.62, 1.55, 4.3]}, "end, those over 0.1 Å from the start": {"H199": [-0.98, -1.57, 0.32], "O146": [-1.13, -1.73, -0.63], "Hf66": [0.74, -0.91, -1.72], "O165": [-0.37, 0.73, -0.58], "Hf90": [0.62, 2.42, -1.14], "O133": [1.62, 0.92, -2.24], "O154": [2.73, -1.11, -1.11], "O135": [1.11, -2.94, -1.77], "O158": [2.64, 2.35, -0.42], "Hf57": [3.64, 0.83, -1.31], "O103": [-2.91, -1.31, -2.5], "O119": [1.2, -1.14, -3.7], "Hf82": [-3.17, -2.6, -0.97], "O136": [-1.18, -5.09, -0.31], "Hf61": [-1.68, 2.98, -3.43], "Hf87": [3.39, -3.07, -1.51], "O147": [-1.42, 3.28, -1.4], "Hf76": [0.59, -4.86, -1.06], "Hf62": [-5.64, -0.28, -0.7], "O142": [-2.81, -4.13, -2.27], "W29": [-4.32, -1.15, 4.29], "W32": [-5.69, 1.34, 4.27]}}, "run_times": ["r²SCAN relaxation in our DFT code (198 atoms): 143 s on 16 vCPUs (AMD EPYC).", "r²SCAN single point with a search for lower states in our DFT code, 4 runs (198 atoms): 217 to 915 s each on 16 vCPUs (AMD EPYC).", "sketches of the reaction's routes from a model of springs: 4 s on 2 vCPUs (AMD EPYC).", "searches for saddles and their ends with a learned potential, and not DFT (198 atoms): 26 s on one shared H100.", "r²SCAN single point in our DFT code, 4 runs (198 atoms): 56 to 252 s each on 16 vCPUs (AMD EPYC, Intel Xeon).", "r²SCAN relaxation of a reaction's end in our DFT code, 6 runs (198 atoms): 160 to 371 s each on 16 vCPUs (AMD EPYC, Intel Xeon, Intel Xeon 6975P-C).", "r²SCAN elastic band in our DFT code, 2 runs (198 atoms): 1,742 to 1,814 s each on 16 vCPUs (AMD EPYC, Intel Xeon).", "HSE06 relaxation in our DFT code (198 atoms): 1,190 s on 16 vCPUs (AMD EPYC).", "HSE06 single point with a search for lower states in our DFT code (198 atoms): 57 s on one H200.", "HSE06 relaxation of a reaction's end in our DFT code, 2 runs (198 atoms): 1,103 to 2,115 s each on 16 vCPUs (Intel Xeon).", "HSE06 elastic band in our DFT code (198 atoms): 172 s on one H100.", "HSE06 single point with a search for lower states in our DFT code, 3 runs (198 atoms): 55 to 69 s each on one H100.", "HISS single point with a search for lower states in our DFT code, 4 runs (198 atoms): 74 to 171 s each on one H100.", "r²SCAN displacements of hydrogen in our DFT code, 3 runs (198 atoms): 191 to 379 s each on 16 vCPUs (AMD EPYC, Intel Xeon, Intel Xeon 6975P-C)."]}